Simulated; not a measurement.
{"formula": "V4Rh5Pt4", "space_group": "I4/m", "property": "magnetic ordering temperature, exchange couplings and magnons", "method": {"name": "r²SCAN linear response, with a classical Monte Carlo", "program": "The DFT code and UppASD 6.0.2"}, "notes": ["The spins are turned slightly, with all the electrons free to relax, and the energy is mapped on E = −Σ J e·e over pairs of unit vectors, so a positive J favours parallel spins.", "The model leaves out anisotropy, which can hold a collinear order against a small gain.", "The Curie–Weiss temperature is much rougher than an ordering temperature, and can have the wrong sign where couplings compete.", "A coupling's neighbours are the number of such pairs that an atom of its first site has, on average.", "An element's sites are numbered as they come in the structure.", "The values leave out spin–orbit coupling.", "The remaining notes are on the crystal's structure and ground state.", "r²SCAN can give a metal moments that are too large, or that the real one lacks, and can choose the wrong order."], "caution": "Some of these results are doubtful; see the notes after them.", "structure": {"cell": {"a": 9.737, "c": 3.838}, "sites": [["V", "8h", 0.1419, 0.2283, 0], ["Rh", "2a", 0, 0, 0], ["Rh", "8h", 0.3107, 0.4496, 0], ["Pt", "8h", 0.0889, 0.6228, 0]], "relaxed_in": "r²SCAN", "starting_structure": "a calculated one from the Alexandria database"}, "values": {"curie_temperature_K": null, "mean_field_temperature_K": null, "curie_weiss_temperature_K": 169, "model_keeps_the_order": false, "magnon_bandwidth_meV": null, "mean_spins_with_what_they_induce_μB": {"V": 0.63}, "chief_couplings": [{"pair": "V–V", "distance_Å": 2.88, "neighbours": 2, "J_meV": 13.5}, {"pair": "V–V", "distance_Å": 3.7, "neighbours": 2, "J_meV": -2.5}, {"pair": "V–V", "distance_Å": 3.84, "neighbours": 2, "J_meV": 1.6}, {"pair": "V–V", "distance_Å": 4.64, "neighbours": 4, "J_meV": -2.2}, {"pair": "V–V", "distance_Å": 5.24, "neighbours": 1, "J_meV": 1.2}, {"pair": "V–V", "distance_Å": 5.33, "neighbours": 4, "J_meV": 5.7}, {"pair": "V–V", "distance_Å": 6.15, "neighbours": 6, "J_meV": 0.5}]}, "ground_state": {"method": "r²SCAN", "program": "dft", "energy_above_hull_meV_per_atom": 41, "magnetic_order": "ferromagnetic"}, "notes_on_the_results": {"notes": ["In this calculation it is a metal. The moments on Rh1 (0.12 μB) and Rh2 (0.15 μB) count as induced, and not as spins. Induced moments are by Hirshfeld's partitioning.", "All of one atom's couplings add up to: V +43.7 meV. The model fades them out between 12 and 24 Å, and each sum is of the faded ones, though the chief couplings are given whole.", "Cooled in UppASD, the model ends in a spiral with a period of about 34 Å, 0.50 meV per spin below this order. That gain is 2.2% of the cooled state's energy. In that state the V–V pairs at 4.64 Å that are parallel in this order have a mean cosine of +0.69, and the V–V pairs at 5.33 Å that are parallel in this order have a mean cosine of +0.87.", "In a classical Monte Carlo (UppASD) the cooled state orders at 93 K, against 173 K in mean field. Since that state isn't the collinear order that was calculated, neither of its temperatures is given as a value. Couplings from small turns may not hold so far from the calculated order, so they suggest only that turning some spins would lower it. Moments this small change their size as they turn, which the model leaves out, so the temperatures may be wrong by a factor of two or more.", "The response is on a k-mesh of 648 points, with a smearing of 0.1 eV.", "A metal's distant couplings converge slowly. In our test on 142 metals of up to 16 atoms, by the force theorem, a k-mesh 1.5 times as fine, with the couplings faded out by 36 Å, changed the mean-field temperature by a median 1%. It changed those stiffnesses and magnon speeds that we would give as values by a median 3%, and one in ten by over 14%, and it reversed the order's stability against small turns in 9 of the metals."]}, "run_times": {"this_property": ["r²SCAN single point (13 atoms, 81 k-points, spin-polarised, light settings): 19 s on 4 vCPUs (Intel Xeon).", "r²SCAN single point with exchange couplings (13 atoms, 648 k-points, spin-polarised): 22 min on 16 vCPUs (Intel Xeon).", "UppASD, classical Heisenberg Monte Carlo temperature scan with the model's ground state (4 spins and 2,536 couplings per cell, supercells of some thousands of spins): 7.5 min on 4 vCPUs (AMD EPYC).", "Together these used 6.3 vCPU-hours."]}}